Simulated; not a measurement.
{"material": "amorphous SiO₂/largely crystalline HfO₂ with an oxide layer of 50% V and 50% W", "family": "dipole layers between amorphous silica and largely crystalline hafnia", "design": {"dopant": "V", "codopant": "W", "share": 50}, "added_cations_1e14_per_cm2": {"V": 3.63, "W": 3.63}, "method": "Learned potentials made this structure. NEP89 quenched the two films, and PET-MAD relaxed them, and then, with every mass set to 25 u, melted the middle of the stack at 5000 K, held it at 3200 K for 4.5 ps, cooled it to 1400 K in 9 ps and then to 100 K, and relaxed it. r²SCAN at 500 eV (PAW, Γ point, dipole correction) then relaxed it for up to 12 steps, towards 0.12 eV/Å. Atoms tagged 0 stayed where the potentials put them, and those tagged 2 moved as one body. The undoped stacks' and crystalline oxides' values were calculated beforehand in the DFT code, with the same PAW files. A threshold shift is the vacuum step of a blank, which is the same stack with a layer of HfO₂, less this stack's. Each film's order is measured by the strongest Bragg peak of its outermost 12 cations, which is 1 in a perfect crystal. With only that many atoms, even a glass has a sizeable peak by chance. They are mostly atoms that are held during the melt, so either film can be less ordered nearer the layer. A cell counts only if a chain of bonds to oxygen joins the silica to the hafnia. By our own rule, a bond is within 1.25 times the sum of two covalent radii, or 3.1 Å for Ag, Cd, Hg, Tl, Pb, Bi and Po. This test wasn't applied to the blank's cells, or to those of the check against measurements.", "check_against_measurements": "This method missed its check: for six elements, differences between mean shifts were 0.32 V off, where 0.25 was allowed and predicting no change gives 0.44. That supports a large change's direction, and not its size. The other quantities are unchecked. No measured shift was compared for V. No measured shift was compared for W.", "limits": "There is no silicon channel, gate metal or fixed charge, and the layer was put at the interface by hand. The potentials have no explicit long-range electrostatics. PET-MAD's energies favour large dipoles more than r²SCAN's do, so it probably exaggerates differences between layers. The slab's free faces can set its gap. The melt's height is fixed by an assumed volume for each oxide, which the added thickness mostly repeats.", "zero_of_the_shifts": "The blank only adds HfO₂ to HfO₂, which should shift nothing, yet its vacuum step lies 0.26 ± 0.05 V from that of the stack with no layer, for an unknown cause. So the zero of these shifts is unsure by about that much, and those from the blank were mostly more negative than the measured ones. This layer's mean shift is negative from the blank and positive from the stack with no layer, so the calculation doesn't show which way it moves a threshold.", "threshold_shift_of_all_cells_V": {"mean": -0.227, "standard_error": 0.069, "cells": 107, "mean_from_the_stack_with_no_layer": 0.031}, "r2SCAN": {"vacuum_step_hafnia_less_silica_eV": -1.761, "slab_gap_eV": 2.088, "highest_filled_state_shares": {"Si": 0.0, "O": 0.95, "Hf": 0.02, "W": 0.01, "V": 0.02}, "lowest_empty_state_shares": {"Si": 0.0, "O": 0.3, "Hf": 0.02, "W": 0.06, "V": 0.63}, "threshold_shift_V": 0.389, "largest_force_left_eV_per_angstrom": 0.071, "dopants": {"V": {"effective_coordination_number": 3.81, "oxygen_bond_angstrom": 1.722, "share_of_its_oxygens_on_Si": 0.35, "share_of_its_oxygens_on_Hf": 0.41}, "W": {"effective_coordination_number": 4.18, "oxygen_bond_angstrom": 1.812, "share_of_its_oxygens_on_Si": 0.17, "share_of_its_oxygens_on_Hf": 0.39}}, "strongest_Bragg_peak_of_the_outermost": {"Hf": 1.0, "Si": 0.8}, "fewest_bonds_to_cut_to_part_the_films": 4, "Si_O_Si_bridges": 43, "oxygens_on_one_Si": 10, "O_O_bonds": 0}, "structure_from_the_learned_potentials": {"cell_angstrom": [10.5, 10.5, 30.0], "elements": "Si Si Si O Si O Si O O O O Si Si Si Si O O Si O Si Si O O Si O Si O O Si O O Si O Si O Si Si O Si Si Si O O O O O O O O Si O O O O Si O O O O O O O O O O O O O O O O O O Hf Hf O O O O O O O O O Hf O O O O O O O O Hf O O O Hf O Hf O O Hf O Hf Hf Hf O O O Hf O O Hf Hf O O Hf O O Hf Hf O O O Hf Hf O O Hf Hf O Hf O O O O Hf Hf O O Hf O O W O O O O O O O O O W O O W O O V O O O V O W V O O O O V O", "tags": "101111000111011101011101101001101000010001110000010101001001000001010111211112112111222122212111221211221122222222112222112121111211212112121221111111111111111111111111111111", "positions_angstrom": [[3.616, 5.614, 10.937], [4.583, 10.281, 6.0], [5.331, 7.81, 10.874], [8.4, 9.76, 11.178], [5.92, 4.887, 16.125], [8.349, 4.137, 9.988], [7.96, 3.932, 8.386], [3.571, 0.845, 5.242], [2.392, 4.998, 7.504], [1.911, 2.937, 12.953], [5.786, 7.072, 9.492], [8.171, 8.204, 11.484], [2.43, 1.911, 5.759], [3.813, 0.137, 11.042], [4.296, 2.861, 10.355], [3.044, 0.489, 9.652], [4.439, 0.126, 7.603], [1.672, 3.588, 11.488], [9.932, 1.533, 7.259], [9.234, 4.221, 11.369], [9.771, 10.362, 10.554], [4.333, 6.832, 11.703], [4.771, 2.489, 8.781], [1.275, 10.276, 12.899], [4.705, 4.362, 10.798], [3.667, 1.329, 8.405], [3.204, 6.229, 9.515], [2.744, 3.464, 5.331], [8.448, 7.494, 6.557], [9.001, 7.894, 12.845], [2.775, 10.339, 12.252], [3.612, 7.319, 6.288], [2.291, 5.08, 11.708], [7.721, 10.218, 5.819], [0.664, 5.128, 5.639], [2.115, 6.365, 8.336], [6.062, 6.389, 8.026], [8.316, 3.689, 12.581], [2.249, 4.91, 5.88], [8.604, 1.15, 8.112], [9.87, 1.815, 5.655], [2.641, 2.941, 10.364], [0.034, 9.217, 9.678], [8.843, 7.326, 10.285], [9.361, 3.34, 5.318], [0.924, 1.578, 5.19], [7.606, 2.42, 7.928], [9.434, 7.773, 7.835], [8.337, 8.736, 5.517], [10.07, 7.707, 9.272], [4.711, 6.505, 7.166], [4.666, 1.55, 11.286], [7.852, 10.403, 7.432], [0.258, 0.34, 11.739], [9.651, 4.77, 6.061], [9.295, 4.494, 7.634], [0.694, 6.556, 9.081], [6.132, 10.405, 5.474], [3.072, 6.178, 5.231], [9.884, 5.61, 11.997], [4.128, 8.732, 5.701], [7.008, 7.414, 7.251], [8.808, 6.131, 5.727], [6.715, 4.896, 8.015], [2.352, 7.602, 7.297], [8.314, 2.743, 16.098], [8.712, 0.802, 5.076], [0.008, 1.694, 17.316], [2.51, 1.845, 7.386], [9.178, 1.027, 9.61], [6.654, 7.884, 11.789], [0.134, 3.424, 11.052], [8.651, 1.622, 24.851], [2.901, 6.95, 20.733], [8.523, 10.446, 20.78], [1.562, 6.81, 19.279], [4.539, 5.015, 21.2], [8.62, 3.373, 22.897], [9.748, 3.402, 19.35], [3.634, 1.198, 16.939], [0.966, 8.608, 24.924], [6.707, 7.083, 19.959], [9.347, 8.608, 21.173], [0.617, 6.334, 14.403], [4.775, 5.11, 23.381], [8.654, 8.614, 24.86], [8.618, 10.361, 22.905], [4.522, 8.539, 21.059], [5.895, 3.364, 23.084], [3.405, 1.615, 24.863], [8.624, 6.872, 22.895], [4.517, 1.608, 21.272], [0.65, 6.866, 23.095], [3.135, 3.254, 20.758], [1.947, 1.58, 20.836], [7.08, 8.088, 17.6], [3.406, 8.605, 24.851], [7.364, 6.863, 24.477], [9.827, 1.589, 21.233], [10.031, 5.118, 23.382], [4.376, 10.463, 19.211], [4.383, 3.107, 19.124], [7.359, 3.368, 24.477], [3.372, 6.844, 22.903], [8.507, 6.792, 20.835], [0.612, 5.078, 19.435], [10.031, 8.613, 23.394], [3.365, 10.367, 22.906], [3.366, 3.354, 22.897], [3.404, 5.101, 24.857], [10.031, 1.616, 23.389], [0.964, 1.616, 24.919], [0.961, 5.116, 24.915], [7.362, 10.365, 24.485], [5.514, 8.608, 19.231], [9.867, 5.252, 21.171], [0.643, 3.366, 23.098], [2.116, 10.362, 24.494], [6.215, 8.611, 24.909], [0.644, 10.363, 23.111], [8.368, 3.346, 20.808], [3.25, 3.168, 17.298], [6.21, 5.114, 24.906], [7.32, 5.084, 21.181], [8.651, 5.122, 24.848], [5.874, 5.158, 19.752], [3.041, 10.329, 20.831], [4.732, 9.319, 10.783], [8.872, 6.527, 16.069], [2.114, 6.858, 24.488], [5.896, 1.539, 19.579], [9.068, 6.369, 18.868], [4.774, 1.615, 23.387], [2.0, 8.696, 21.095], [6.212, 1.621, 24.91], [7.288, 1.624, 21.058], [3.144, 5.188, 17.579], [4.782, 8.609, 23.384], [0.404, 1.692, 19.343], [5.89, 10.365, 23.1], [9.267, 0.44, 18.986], [2.115, 3.362, 24.486], [5.896, 6.86, 23.086], [2.025, 4.973, 20.932], [2.935, 10.141, 17.481], [1.785, 10.466, 18.869], [0.825, 8.848, 13.497], [4.956, 3.66, 16.406], [4.381, 6.719, 19.036], [6.785, 9.933, 19.967], [1.226, 7.469, 11.456], [4.945, 6.266, 16.038], [2.303, 7.109, 16.237], [4.079, 8.626, 17.529], [8.692, 1.243, 17.102], [6.992, 1.189, 17.918], [1.963, 9.723, 16.165], [0.414, 6.75, 16.265], [1.807, 3.306, 18.917], [8.69, 10.458, 16.002], [1.076, 2.491, 14.417], [6.842, 3.421, 19.429], [7.01, 2.022, 14.027], [6.894, 4.652, 14.875], [7.994, 6.706, 17.509], [0.01, 8.181, 17.106], [0.19, 7.14, 12.773], [7.942, 3.238, 14.322], [1.966, 3.147, 15.724], [10.018, 3.007, 14.323], [6.744, 5.367, 17.52], [1.178, 0.774, 14.194], [3.694, 6.689, 17.167], [0.491, 5.326, 17.3]]}, "structure_after_r2SCAN": {"cell_angstrom": [10.5, 10.5, 30.0], "elements": "Si Si Si O Si O Si O O O O Si Si Si Si O O Si O Si Si O O Si O Si O O Si O O Si O Si O Si Si O Si Si Si O O O O O O O O Si O O O O Si O O O O O O O O O O O O O O O O O O Hf Hf O O O O O O O O O Hf O O O O O O O O Hf O O O Hf O Hf O O Hf O Hf Hf Hf O O O Hf O O Hf Hf O O Hf O O Hf Hf O O O Hf Hf O O Hf Hf O Hf O O O O Hf Hf O O Hf O O W O O O O O O O O O W O O W O O V O O O V O W V O O O O V O", "tags": "101111000111011101011101101001101000010001110000010101001001000001010111211112112111222122212111221211221122222222112222112121111211212112121221111111111111111111111111111111", "positions_angstrom": [[3.647, 5.594, 10.949], [4.583, 10.281, 6.0], [5.37, 7.791, 10.879], [8.462, 9.686, 11.237], [6.426, 4.221, 16.046], [8.367, 4.068, 9.995], [7.96, 3.932, 8.386], [3.571, 0.845, 5.242], [2.392, 4.998, 7.504], [2.091, 2.689, 12.809], [5.793, 7.039, 9.5], [8.214, 8.131, 11.534], [2.43, 1.911, 5.759], [3.877, 0.107, 11.012], [4.357, 2.86, 10.344], [3.068, 0.471, 9.653], [4.439, 0.126, 7.603], [1.773, 3.513, 11.441], [9.932, 1.533, 7.259], [9.313, 4.029, 11.334], [9.792, 10.307, 10.55], [4.337, 6.839, 11.7], [4.771, 2.489, 8.781], [1.344, 10.104, 12.814], [4.763, 4.36, 10.807], [3.667, 1.329, 8.405], [3.177, 6.207, 9.542], [2.744, 3.464, 5.331], [8.448, 7.494, 6.557], [9.024, 7.757, 12.895], [2.846, 10.209, 12.196], [3.612, 7.319, 6.288], [2.372, 4.994, 11.77], [7.721, 10.218, 5.819], [0.664, 5.128, 5.639], [2.115, 6.365, 8.336], [6.062, 6.389, 8.026], [8.605, 3.139, 12.478], [2.249, 4.91, 5.88], [8.604, 1.15, 8.112], [9.87, 1.815, 5.655], [2.718, 2.958, 10.263], [0.056, 9.163, 9.677], [8.872, 7.267, 10.313], [9.361, 3.34, 5.318], [0.924, 1.578, 5.19], [7.606, 2.42, 7.928], [9.434, 7.773, 7.835], [8.337, 8.736, 5.517], [10.07, 7.662, 9.27], [4.711, 6.505, 7.166], [4.697, 1.538, 11.28], [7.852, 10.403, 7.432], [0.319, 0.264, 11.717], [9.651, 4.77, 6.061], [9.295, 4.494, 7.634], [0.669, 6.503, 9.023], [6.132, 10.405, 5.474], [3.072, 6.178, 5.231], [9.772, 5.418, 12.094], [4.128, 8.732, 5.701], [7.008, 7.414, 7.251], [8.808, 6.131, 5.727], [6.715, 4.896, 8.015], [2.352, 7.602, 7.297], [8.783, 1.97, 15.95], [8.712, 0.802, 5.076], [0.536, 0.964, 17.152], [2.51, 1.845, 7.386], [9.168, 0.966, 9.614], [6.686, 7.826, 11.803], [0.264, 3.398, 10.936], [9.223, 0.849, 24.697], [3.481, 6.183, 20.577], [9.097, 9.674, 20.624], [2.185, 6.043, 19.08], [5.094, 4.256, 21.052], [9.192, 2.599, 22.743], [10.324, 2.646, 19.194], [4.228, 0.489, 16.766], [1.538, 7.835, 24.771], [7.288, 6.307, 19.764], [9.91, 7.835, 21.031], [0.899, 6.103, 14.279], [5.347, 4.337, 23.227], [9.226, 7.841, 24.707], [9.19, 9.588, 22.751], [5.1, 7.776, 20.914], [6.467, 2.59, 22.931], [3.977, 0.841, 24.709], [9.196, 6.099, 22.742], [5.087, 0.845, 21.12], [1.222, 6.093, 22.942], [3.688, 2.5, 20.608], [2.522, 0.808, 20.659], [7.588, 7.447, 17.499], [3.978, 7.832, 24.697], [7.936, 6.09, 24.324], [10.406, 0.822, 21.075], [10.603, 4.345, 23.228], [4.944, 9.724, 19.044], [4.954, 2.394, 18.988], [7.931, 2.594, 24.323], [3.944, 6.07, 22.749], [9.06, 6.023, 20.695], [1.169, 4.334, 19.243], [10.603, 7.84, 23.24], [3.937, 9.594, 22.752], [3.938, 2.581, 22.744], [3.976, 4.328, 24.703], [10.603, 0.842, 23.236], [1.536, 0.843, 24.766], [1.533, 4.343, 24.761], [7.934, 9.592, 24.331], [6.083, 7.875, 19.07], [10.432, 4.493, 21.009], [1.215, 2.592, 22.945], [2.688, 9.588, 24.341], [6.787, 7.838, 24.755], [1.216, 9.59, 22.957], [8.948, 2.584, 20.655], [3.798, 2.427, 17.156], [6.782, 4.341, 24.753], [7.878, 4.314, 21.034], [9.223, 4.349, 24.694], [6.441, 4.373, 19.609], [3.623, 9.568, 20.673], [4.827, 9.315, 10.741], [9.345, 5.924, 16.052], [2.686, 6.084, 24.334], [6.47, 0.783, 19.441], [9.661, 5.648, 18.747], [5.346, 0.842, 23.233], [2.581, 7.935, 20.912], [6.784, 0.847, 24.756], [7.873, 0.862, 20.904], [3.669, 4.45, 17.452], [5.354, 7.836, 23.231], [0.962, 0.925, 19.17], [6.462, 9.591, 22.947], [9.842, -0.332, 18.831], [2.687, 2.588, 24.332], [6.468, 6.087, 22.932], [2.571, 4.213, 20.761], [3.503, 9.423, 17.27], [2.351, 9.725, 18.648], [0.902, 8.659, 13.366], [5.509, 2.96, 16.308], [4.937, 5.978, 18.891], [7.337, 9.171, 19.869], [1.099, 7.222, 11.355], [5.454, 5.584, 15.949], [2.823, 6.394, 16.099], [4.608, 7.897, 17.385], [9.228, 0.486, 16.928], [7.554, 0.38, 17.786], [2.558, 9.049, 15.916], [0.945, 6.16, 16.176], [2.367, 2.55, 18.749], [9.242, 9.711, 15.814], [1.415, 2.24, 14.352], [7.431, 2.652, 19.271], [7.438, 1.403, 13.9], [7.396, 4.046, 14.791], [8.489, 6.04, 17.473], [0.57, 7.535, 17.103], [0.19, 6.953, 12.764], [8.364, 2.626, 14.206], [2.5, 2.664, 15.602], [10.414, 2.929, 14.39], [7.263, 4.668, 17.433], [1.283, 0.534, 14.163], [4.194, 5.961, 17.079], [0.991, 4.646, 17.107]]}, "notes_on_the_results": {"note": "This is one small cell. Its step scatters from cell to cell by 0.6 to 1.2 V, depending on the layer, so only the mean of many is a prediction. A state's shares are as the DFT code divides it among the atoms, and another division would give other shares. In 26 of the 107 cells in the mean, cutting 3 bonds or fewer would part the two films. The other 81 have a mean shift of −0.27 ± 0.08 V."}, "run_times": ["melt and quench of 2 cells with the learned potential PET-MAD, 64 runs (174 atoms): 2,150 to 5,982 s each on 4 vCPUs (AMD EPYC, Intel Xeon).", "r²SCAN relaxation, 128 runs (174 atoms): 134 to 1,128 s each on 16 vCPUs (AMD EPYC, Intel Xeon).", "HSE06 single point (174 atoms): 727 s on 16 vCPUs (AMD EPYC)."]}